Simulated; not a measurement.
{"fragment": "CoCl", "formula": "CoCl", "face": "CoSi₂(111)", "about": "Part of a network of reactions for the thermal atomic layer deposition of CoSi2 on itself. The slab was cut from the crystal at rev-vdW-DF2's lattice (a = 5.349 Å), and is 10.7 Å thick, with its lowest 50% of atoms held and Si outermost. In rev-vdW-DF2 it had the lowest surface energy of 18 endings of 9 low-index faces that aren't polar, each in its smallest cell, at chemical potentials midway between those of the film's equilibria with its two neighbouring solids. In rev-vdW-DF2's tests of this slab with Cl, CO and an adatom, a finer k-mesh than the energies' moved an energy of adsorption by up to 0.02 eV (1.6%), a wider cell (where the site was the same) by 0.01 eV (1.2%), and more held layers by 0.09 eV (7.5%), where the percentages are of those energies' mean size.", "method": "Plane-wave PAW DFT. rev-vdW-DF2 made the structures and vibrations, from starts that learned potentials proposed, and r²SCAN+rVV10, optB88-vdW and RPBE are single points on those structures. optB88-vdW is close kin to rev-vdW-DF2, so their agreement shows little, and RPBE has no dispersion, so it binds large fragments too weakly. A star marks what is adsorbed. Each fragment is alone in its cell on a clean face, where a film that grows is crowded and rough. Energies are electronic, with no zero-point energy unless they say so. The slab is Co36Si72, with its lowest 54 atoms held, in a cell of 1.12 nm² by 27.5 Å, with a dipole correction. Its k-mesh is 2×2 shifted for structures and 3×3 shifted for energies, which are extrapolated from a Gaussian smearing of 0.2 eV. Each energy had a search for lower electronic states. rev-vdW-DF2's also tested for a magnet, and the other methods have spin only where it found one. Free molecules and solids were relaxed in rev-vdW-DF2 too, in cells and meshes of their own, and each method has one cutoff for them and the slab. Atoms count as bonded within 1.22 times the sum of their covalent radii plus 0.1 Å, and hollows of different stacking aren't told apart. Wavenumbers are with the slab held still, so by the reduced mass the stretch of a bond to one of its atoms is too low, by up to about half where that atom is much the lighter.", "search": "The learned potential PET-MAD relaxed 40 starts, which were made by docking it at random sites. It then tried 16 changes to the lowest. Another learned potential relaxed 48 more starts. DFT relaxed 3 of the proposed structures.", "known_errors": ["Against 9 binding energies of H, O and small molecules on Ru, Rh and Ir, derived from measurements, the mean absolute error was 0.33 eV (29% of the mean size) in rev-vdW-DF2, 0.49 (43%) in r²SCAN+rVV10, 0.33 (29%) in optB88-vdW and 0.29 (25%) in RPBE. In rev-vdW-DF2, all of them were too strong. RPBE's error is mostly that of NH₃ and two alkanes, which it binds too weakly or not at all. In rev-vdW-DF2, 7 differences between them of over 0.2 eV (0.61 on average) were 25% off, and 100% had the right sign. So rev-vdW-DF2 missed our pass mark (0.2 eV and 25%, with differences under 50% off and 85% right in sign). Trends between faces are barely tested. No measured case had a halogen, a precursor or a large ligand, or was on Mo or a compound.", "In all 26 whole reactions that were checked against tabulated enthalpies (of metal halides, carbonyls and RuO₄), all four methods put the way from the gaseous precursor to the film too far uphill, by a mean 1.6 to 1.9 eV a molecule (47% to 57% of the mean size). Their spread doesn't show this error, and how it's shared among the steps is unknown.", "A random 75 early fragments were searched again, about three times as hard and from another seed. In rev-vdW-DF2 that found a state over 0.1 eV lower (3% of a mean formation energy) in 6 of them, by at most 0.8 eV. The larger ones among them had had about 50 to 65 starts on PET-MAD, where later ones have 112."], "formation_energy_eV": {"reaction": "Co(solid) + HCl(g) → CoCl* + 0.5 H2(g)", "rev-vdW-DF2": -1.17, "r²SCAN+rVV10": -1.05, "optB88-vdW": -1.18, "RPBE": -0.95, "range": "0.23 eV, 21% of their mean size (0.13 eV without RPBE)", "signs": "agree"}, "in_rev-vdW-DF2": {"bonded": "Co to 3 Co and 4 Si; Cl to 1 Si", "bonds_to_the_slab_Å": {"Co1–Si(s)": [2.24, 2.3, 2.3, 2.32], "Co1–Co(s)": [2.5, 2.56, 2.57], "Cl2–Si(s)": [2.27]}, "own_bonds_Å": {"Co1–Cl2": 2.3}, "bader_charge_e": -0.69, "bader_charges_e": {"Co1": -0.09, "Cl2": -0.6}, "work_function_eV": {"clean": 5.15, "with_it": 5.22}, "d_band_centre_of_the_bonded_atoms_when_clean_eV": -1.26, "largest_move_of_a_slab_atom_Å": 0.18, "poses_and_their_eV_above_it_on_the_structures_mesh": [["Co to 3 Co and 4 Si; Cl to 1 Si", 0.0], ["Co to 3 Co and 4 Si", 0.07]], "structure_Å": "Co1 0.00 0.00 0.68; Cl2 0.01 -1.60 2.34; Si(s) 0.00 -0.02 -1.56; Co(s) -1.87 -1.12 -0.68; Co(s) 1.87 -1.11 -0.68; Co(s) 0.00 2.13 -0.63; Si(s) -0.01 -2.26 0.17; Si(s) -1.94 1.11 0.15; Si(s) 1.94 1.12 0.16"}, "run_times": ["a search for a fragment's poses with the learned potential PET-MAD (110 atoms): 263 s on 16 vCPUs (AMD EPYC).", "relaxations with a learned potential, and not DFT (110 atoms): 3 s on one shared H100.", "rev-vdW-DF2 relaxation of a slab, 4 runs (108 to 110 atoms): 32 to 241 s each on 16 vCPUs (AMD EPYC).", "rev-vdW-DF2 single point on a slab, with a search for lower electronic states, 3 runs (108 to 110 atoms): 19 to 908 s each on 16 vCPUs (AMD EPYC).", "r²SCAN+rVV10 single point on a slab, with a search for lower electronic states, 2 runs (108 to 110 atoms): 115 to 226 s each on 16 vCPUs (AMD EPYC).", "optB88-vdW single point on a slab, with a search for lower electronic states, 2 runs (108 to 110 atoms): 45 to 60 s each on 16 vCPUs (AMD EPYC).", "RPBE single point on a slab, with a search for lower electronic states, 2 runs (108 to 110 atoms): 34 to 59 s each on 16 vCPUs (AMD EPYC).", "rev-vdW-DF2 single point on a slab, with a search for lower electronic states (110 atoms): 299 s on 32 vCPUs (AMD EPYC).", "rev-vdW-DF2 force constants of an adsorbate by finite differences in the DFT code (110 atoms): 302 s on 16 vCPUs (AMD EPYC)."]}